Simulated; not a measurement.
{"formula": "SrMg2Sn2", "space_group": "P4/nmm", "property": "Mössbauer parameters", "of": {"nucleus": "119Sn"}, "method": {"name": "r²SCAN", "program": "dft", "known_error": "In our tests its isomer shifts missed 27 measured ones by 0.12 mm/s on average, and its splittings were typically a quarter off, and too large for tin(II)."}, "notes": ["The parameters are for atoms at rest. Velocities are for the γ ray of 23.87 keV. The splitting has the sign of eQVzz, for the excited level's tabulated quadrupole moment Q of −132 mb (Stone, IAEA, INDC(NDS)-0833, 2021). A site's number counts its element's sites in the structure's order.", "The isomer shift is against CaSnO₃ or SnO₂, from the density at the nucleus by a straight line that is fitted to the measured shifts of 27 sites. How well it ranks similar crystals hasn't been tested.", "Spin–orbit coupling is left out, which can move the gradients at and beside Sn. In our tests it moved some heavy elements' by next to nothing, and Bi's in Bi₂Se₃ by over half."], "values": {"sites": {"Sn1": {"isomer_shift_mm_per_s": 2.22, "quadrupole_splitting_mm_per_s": 1.72, "Vzz_1e21_V_per_m2": -20.8, "asymmetry": 0, "Vzz_axis": "along c"}, "Sn2": {"isomer_shift_mm_per_s": 1.79, "quadrupole_splitting_mm_per_s": -0.07, "Vzz_1e21_V_per_m2": 0.8, "asymmetry": 0, "Vzz_axis": "along c (towards a neighbouring Mg)"}, "Sn3": {"isomer_shift_mm_per_s": 1.84, "quadrupole_splitting_mm_per_s": -1.38, "Vzz_1e21_V_per_m2": 16.6, "asymmetry": 0, "Vzz_axis": "along c (towards a neighbouring Sn)"}, "Sn4": {"isomer_shift_mm_per_s": 1.87, "quadrupole_splitting_mm_per_s": -1.1, "Vzz_1e21_V_per_m2": 13.3, "asymmetry": 0, "Vzz_axis": "along c (towards a neighbouring Sn)"}}, "mean_isomer_shift_mm_per_s": 1.93}, "structure": {"origin_choice": 2, "cell": {"a": 4.797, "c": 24.381}, "sites": [["Sr", "2c", 0.25, 0.25, 0.1292], ["Sr", "2c", 0.25, 0.25, 0.6186], ["Mg", "2a", 0.75, 0.25, 0], ["Mg", "2c", 0.25, 0.25, 0.4336], ["Mg", "4f", 0.75, 0.25, 0.2533], ["Sn", "2b", 0.75, 0.25, 0.5], ["Sn", "2c", 0.25, 0.25, 0.3205], ["Sn", "2c", 0.25, 0.25, 0.8154], ["Sn", "2c", 0.25, 0.25, 0.9327]], "relaxed_in": "r²SCAN", "starting_structure": "a guess, made by putting other elements into another crystal's structure, and relaxing or resizing it with learned potentials"}, "ground_state": {"method": "r²SCAN", "program": "dft", "energy_above_hull_meV_per_atom": 0, "magnetic_order": "none"}, "notes_on_the_results": {"notes": ["At Sn2, a coarser mesh of k-points changes the quadrupole splitting by 0.01 mm/s.", "By Löwdin's projections, Sn1's valence shell holds 1.60 s and 3.33 p electrons, of which the p orbital along the axis of Vzz holds 1.37 electrons, and the two across it 0.98 each on average; Sn3's valence shell holds 1.50 s and 3.75 p electrons, of which the p orbital along the axis of Vzz holds 1.02 electrons, and the two across it 1.36 each on average; Sn4's valence shell holds 1.52 s and 3.74 p electrons, of which the p orbital along the axis of Vzz holds 1.04 electrons, and the two across it 1.35 each on average. These counts move charge from anions to cations, so they compare only between sites with like neighbours, and to about 0.03 electron. In our tests such counts followed large changes of a gradient, but not always those of about 10%. In a few test crystals an s electron was worth about +3.6 mm/s of shift, and a p electron −0.4."]}, "run_times": {"this_property": ["r²SCAN single point with electric field gradients, 2 runs (20 atoms): 9 s (162 k-points) and 13 s (507 k-points) on 16 vCPUs (AMD EPYC).", "r²SCAN single point (20 atoms, 162 k-points): 18 s on 16 vCPUs (AMD EPYC).", "Together these used 11 vCPU-minutes."]}}